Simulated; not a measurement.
{"formula": "In3O3N", "space_group": "R-3m", "property": "dielectric response", "method": {"name": "r²SCAN perturbation theory, at 0 K", "program": "dft", "known_error": "In our tests against measurements, in r²SCAN, electronic permittivities of main-group and closed-shell compounds were typically 4% too high (65 crystals), and static ones under 20 were 4% off (85, mostly measured at room temperature)."}, "notes": ["In our tests on crystals that have gaps under 1.5 eV and no Pb or Bi, the electronic permittivity was up to 40% off.", "The indices and the reflectance, at normal incidence, hold well below the gap and above the vibrations, and the polarisability is by Clausius and Mossotti's relation. A single permittivity is a mean over directions, and the single index and the reflectance follow from the mean electronic permittivity. The principal indices are listed lowest first, and the birefringence is their spread.", "Tensors have x along a and y in the plane of a and b, and a Born tensor is that of the atom at its site's listed position, with a row for each direction of the field. An element's sites are numbered in the structure's order.", "The listed frequencies are harmonic, at Γ and transverse, with each degenerate set given once. Stability away from Γ wasn't calculated.", "The remaining notes are on the crystal's structure and ground state.", "The gap of an oxide of Zn, Cd, In or tetravalent Sn in r²SCAN is often half the real one."], "caution": "Some of these results are doubtful; see the notes after them.", "structure": {"cell": {"a": 6.438, "c": 16.04}, "sites": [["In", "3a", 0, 0, 0], ["In", "6c", 0, 0, 0.3642], ["In", "9d", 0.5, 0, 0.5], ["O", "18h", 0.1578, 0.8422, 0.0815], ["N", "6c", 0, 0, 0.2333]], "relaxed_in": "r²SCAN", "starting_structure": "a calculated one from the Materials Project"}, "values": {"static_permittivity": 12.6, "electronic_permittivity": 5.25, "ionic_permittivity": 7.39, "refractive_index": 2.29, "principal_refractive_indices": [2.274, 2.274, 2.329], "birefringence": 0.055, "reflectance_below_the_gap": 0.154, "electronic_polarisability_Å3_per_formula_unit": 13.4, "static_permittivity_tensor": [[12.7, 0, 0], [0, 12.7, 0], [0, 0, 12.5]], "electronic_permittivity_tensor": [[5.17, 0, 0], [0, 5.17, 0], [0, 0, 5.42]], "born_charges_e": [{"site": "In1", "mean": 3.25, "tensor": [[3.18, 0, 0], [0, 3.18, 0], [0, 0, 3.4]]}, {"site": "In2", "mean": 3.25, "tensor": [[3.23, 0, 0], [0, 3.23, 0], [0, 0, 3.28]]}, {"site": "In3", "mean": 3.12, "tensor": [[2.75, 0, 0], [0, 3.47, -0.04], [0, -0.07, 3.15]]}, {"site": "O", "mean": -2.41, "tensor": [[-2.6, 0.25, 0.36], [0.25, -2.31, -0.21], [0.46, -0.27, -2.33]]}, {"site": "N", "mean": -2.33, "tensor": [[-2.13, 0, 0], [0, -2.13, 0], [0, 0, -2.72]]}], "infrared_active_frequencies_cm-1": [95, 124, 132, 159, 240, 252, 284, 313, 332, 393, 470, 534, 549, 679], "permittivity_that_each_adds": [0.07, 0.28, 0.01, 0.33, 0.04, 0.13, 0.12, 3.01, 1.75, 0.18, 1.03, 0.25, 0.1, 0.08], "other_optical_frequencies_cm-1": [75, 145, 149, 295, 306, 310, 323, 424, 440, 549, 552, 679], "highest_polar_longitudinal_frequency_cm-1": 708}, "ground_state": {"method": "r²SCAN", "program": "dft", "energy_above_hull_meV_per_atom": 42, "magnetic_order": "none"}, "notes_on_the_results": {"notes": ["The k-mesh may be coarse for the vibrations. It wasn't refined further, since a small error in their forces would change the static permittivity by under 4%.", "The least direct gap is only 0.55 eV in r²SCAN, whose gaps are usually too narrow, so the electronic permittivity and the figures that grow with it may be too large. In our tests r²SCAN's ε∞ was 7% above measurement in GaAs, but 29% in Cu₂O, whose band edge has d states.", "Of the 7.39 that the ions add to the mean permittivity, 3.01 comes from the vibration at 313 cm⁻¹ (kinetic energy 84% O and 15% In), 1.75 from that at 332 cm⁻¹ (76% O and 24% In) and 1.03 from that at 470 cm⁻¹ (92% O). The lowest vibration that adds 0.1 or more is at 124 cm⁻¹ (93% In), and adds 0.28. The polar vibrations' mean frequency, weighted by what each adds and taken over inverse squares, is 285 cm⁻¹. That leaves out those under 124 cm⁻¹, which together add only 0.07.", "The lowest optical vibration's kinetic energy is 97% In, and the highest one's 83% N and 14% O.", "The structure's symmetry forbids piezoelectricity.", "The remaining notes are on the crystal's structure and ground state.", "Learned potentials relaxed some other structures of this formula and put them higher, and DFT didn't calculate them, so one may still be lower."]}, "run_times": {"this_property": ["r²SCAN DFPT Γ-point phonons, permittivity and Born charges with their ground state (14 atoms, 6×6×6 k-mesh, further k-points of its own for the field's response): 2.3 min on 16 vCPUs (Intel Xeon)."]}}